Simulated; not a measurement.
{"subject": "A step of wet etching: the Y–O bond of Y(OH)₂(H₂O)–OSi(OH)₃, attacked in water by HCl, with 3 further water molecules", "context": "The cluster is a free molecule that stands for one site of a silicate of Y, with no lattice to hold it. A metal starts with at most four neighbours here, fewer than it has in many solids, and so may react far more easily than its film. Its levels include its uptake of water, which is taken to be fast, so they aren't like for like with a nonmetal's. It can take up only the case's own few waters, which it shares with any second metal, so it may still have too few. The etchant is met in hydrochloric acid and the SC-2 clean. Clusters and etchants are crossed systematically, so this needn't be a workable etch, and one step's rate isn't a film's etch rate.", "cluster_smiles": "O[Si](O)(O)[O:2][Y:1]([OH])([OH])<-[OH2]", "etchant_smiles": "[ClH:3]", "numbered_atoms": "1 is the centre, 2 leaves it, and 3 or an atom like it attacks. Protons on N, O, S and halogens are free to move, so the names are of the starting forms.", "total_charge": 0, "method": {"search": "A learned potential (OrbMol-v2), with a correction for the solvent that we fitted to DFT, searched at random for the complexes, intermediates and saddles, with protons passing directly or by way of the other molecules. It kept only paths on which the named etchant breaks the named bond, though a water may bind the centre too, and which leave the cluster's other bonds whole. So an attack by another of the molecules, on another bond or on a capping group may be faster. It also left out structures with a further bridge to a metal, which can be much lower. Most of that search ran on a quicker network that we taught to copy the potential, which then refined the lowest. A second search tried more of the waters on each metal, and other ways of sharing them and their protons, at the minima and saddles of the likelier paths, and a third did so again at those that then seemed to decide the barrier. DFT converged those that seemed clearly lower, and ωB97M-V chose among them. B3LYP-D4 binds each of a metal's ligands about 10 kJ/mol more weakly than ωB97M-V. That, and its liking for H₃O⁺, were then allowed for in choosing those forms, the paths and the side wells. All structures are closed shells, so no path by way of radicals, or of the solid's own electrons and holes, was searched.", "structures_and_vibrations": "B3LYP-D4 in PySCF, in a C-PCM continuum of water with SMD's radii (but at least 2 Å for metals), then converged the lowest candidates, followed each saddle downhill to both its ends by relaxations in short steps, and gave the vibrations, by differences of its forces. Its basis is def2-SVP on H to F, and def2-TZVP on heavier atoms without the main groups' f functions, with diffuse functions on N, chalcogens and halogens. Every structure, vibration and energy here is from DFT or beyond. ", "energies": "Final energies are single points by PySCF, in the def2-TZVPD basis with density fitting, in SMD's continuum of water at 25 °C, with SMD18's radii for Br and I and at least 2 Å for each metal. Elements past Kr have def2's scalar-relativistic core potentials, and there is no other relativity, no spin–orbit coupling and no counterpoise correction. The second continuum is C-PCM, with 1.2 times the van der Waals radii (1.32 Å for H, and at least 2.4 Å for metals) and no surface tensions. The values in a vacuum are on the same structures. There most ions with two or more negative charges don't bind their last electrons, which only the basis holds in. CCSD(T) is a composite estimate of its basis limit in a vacuum, with ωB97M-V's solvation energy added: Hartree–Fock in quadruple zeta, MP2's correlation extrapolated from triple and quadruple zeta (both by PySCF), and Psi4's DLPNO-CCSD(T) less its local MP2 in triple zeta, with its normal cut-offs, but for a tight one on pairs and looser ones on triples. The bases are jun-cc-pV(n+d)Z for H, B to F and Al to Cl, cc-pwCVnZ for the d block, and aug-cc-pwCVnZ less its highest diffuse shell for the heavier p block, with core potentials from Cu on. The d block's outer cores and the heavier p block's d shells are correlated, and other cores are frozen. On 14 small reactions of ours, the local approximation was 0.014 eV (0.6% of their mean size) from canonical CCSD(T) on average, and at most 0.04 eV (3%), and bound every complex a little too weakly.", "charges_and_bond_orders": "Charges, Wiberg's bond orders (both in intrinsic atomic orbitals) and frontier levels are ωB97M-V's in SMD. Atoms are numbered by their lines in that point's own structure, and angles are in degrees.", "free_energies": "A free energy adds to each method's energy the zero-point and thermal terms of a rigid rotor and harmonic oscillator, with Grimme's free-rotor entropy for soft modes, at 1 mol/L. Each state is the lowest arrangement that was found for it, with no symmetry number or entropy of conformers, so values are for one bond. Changes of conformer and of hydrogen bonds, the moves of protons away from an intermediate's centre or within the reactants' and products' complexes, and a metal's uptake of water are all taken to be fast.", "barriers_and_rates": "The barrier is the largest rise in free energy along the path, from the separate reactants, their complex, or any intermediate that is reached before that rise's top. B3LYP-D4, with estimated thermal terms, judges which minima off the path are so reached. But where such a minimum seemed deep enough to raise the barrier, and its way in lay within about 30 kJ/mol of that top, ωB97M-V at 25 °C settles it for all methods. Every method's barrier is along the path that is lowest by ωB97M-V, which needn't be its own lowest. Rates are Eyring's, with no tunnelling or recrossing. The continuum is that of pure water at 25 °C at every temperature, which is a rough stand-in for a hot or concentrated bath, and its own entropy is counted in the energy. Bringing molecules together costs a gas's entropy here, so a barrier from the separate reactants probably grows too fast with temperature, by roughly 15 kJ/mol in 100 K, and these rates give no reliable activation energy."}, "known_errors": "These calculations missed their check against measurements, in every method. On 31 measured rates of molecules in water, ωB97M-V's barriers are 13 kJ/mol (17%) off on average, which is over a hundredfold in rate. It orders 49 of 53 clearly different pairs of molecules' rates rightly, but its differences are about as far off as the measured ones are large. Against 19 etch rates of Si, Ge and their compounds, each taken as one site's barrier, it's 27 kJ/mol (30%) off, and orders only 16 of 21 clear pairs rightly, so it doesn't predict selectivities. Its 22 activation energies are 30 kJ/mol (51%) too low on average. No molecule tested an oxidation, fluoride's attack on Si, or any bond of Si or Ge but Si–O, and nothing tested HfO₂, ZrO₂, a low-k film or any III–V compound but AlN. For metals, ωB97M-V's barriers are 15 kJ/mol (29%) too low on average for eight exchanges on dissolved Al and Ga. Against nine etch rates of metals' oxides they are 44 (54%) too low, and order only 8 of 14 clear pairs rightly. In our own tests, three new searches in place of the one, with an earlier and less thorough way of following them up, moved 102 barriers by 4 kJ/mol (6%) on average, 13 of them by over 10, and by at most 26. Converging and vibrating the structures again in a triple-zeta basis on every atom moved 21 smaller cases' barriers by 1.2 kJ/mol (1.4%) on average, and by at most 4. The forces leave out the grid's response. Adding it, on a finer grid, moved 34 structures' free energies by 0.3 kJ/mol on average (0.4% of a typical barrier), and by at most 3.", "separate_reactants": {"about": "The zero of every level is the cluster alone at 1 mol/L, and the etchant together with its waters at 1 mol/L, each in the continuum. That leaves out the coming together of Cl⁻ and H₃O⁺ from a dilute bath, whose free energy is +22 kJ/mol by ωB97M-V at 1 mol/L, from three waters round each. Its metal has taken up no more water there, so the other levels include any that it then binds.", "cluster": {"centre": "Y6", "centre's_charge": 1.64, "centre's_neighbours": [{"atoms": "Y6–O5", "group": "O(Si), which leaves", "length_ang": 2.156, "bond_order": 0.63, "charge": -1.03, "hydrogen_bonds_accepted": 0}, {"atoms": "Y6–O7", "group": "OH", "length_ang": 2.164, "bond_order": 0.64, "charge": -0.92, "hydrogen_bonds_accepted": 1, "angle_from_the_leaving_atom": 92}, {"atoms": "Y6–O8", "group": "OH", "length_ang": 2.121, "bond_order": 0.77, "charge": -0.94, "hydrogen_bonds_accepted": 0, "angle_from_the_leaving_atom": 112}, {"atoms": "Y6–O9", "group": "OH₂", "length_ang": 2.366, "bond_order": 0.33, "charge": -0.7, "hydrogen_bonds_accepted": 0, "angle_from_the_leaving_atom": 115}], "highest_filled_eV": -10.566, "lowest_empty_eV": 0.45}, "etchant_with_its_waters": {"molecules": "Cl⁻ + H₃O⁺ + 2 H₂O", "highest_filled_eV": -9.665}}, "mechanism": "binding first: the metal takes a new group, beside its waters or in place of one, and the bond breaks afterwards", "lowest_path_found": [{"point": "the reactants' complex", "molecules": "SiYH₁₂O₉⁺ + Cl⁻ + H₂O", "free_energy_at_25_C_kJ_per_mol": {"ωB97M-V": -112.4, "PBE0-D3(BJ)": -96.0, "r²SCAN-D4": -99.8, "LC-ωPBE-D3(BJ)": -103.7, "ωB97M-V in C-PCM": -150.3}, "energy_without_thermal_terms_by_ωB97M-V_kJ_per_mol": -179.4, "centre": "Y6", "centre's_charge": 1.41, "centre's_neighbours": [{"atoms": "Y6–O5", "group": "O(Si), which leaves", "length_ang": 2.174, "bond_order": 0.6, "charge": -1.0, "hydrogen_bonds_accepted": 0}, {"atoms": "Y6–O7", "group": "OH₂", "length_ang": 2.437, "bond_order": 0.27, "charge": -0.74, "hydrogen_bonds_accepted": 0, "angle_from_the_leaving_atom": 89}, {"atoms": "Y6–O8", "group": "OH₂", "length_ang": 2.379, "bond_order": 0.33, "charge": -0.72, "hydrogen_bonds_accepted": 0, "angle_from_the_leaving_atom": 91}, {"atoms": "Y6–O9", "group": "OH₂", "length_ang": 2.388, "bond_order": 0.32, "charge": -0.71, "hydrogen_bonds_accepted": 0, "angle_from_the_leaving_atom": 87}, {"atoms": "Y6–O11", "group": "OH", "length_ang": 2.101, "bond_order": 0.86, "charge": -0.88, "hydrogen_bonds_accepted": 0, "angle_from_the_leaving_atom": 104}, {"atoms": "Y6–O13", "group": "OH₂", "length_ang": 2.417, "bond_order": 0.29, "charge": -0.7, "hydrogen_bonds_accepted": 0, "angle_from_the_leaving_atom": 166}]}, {"point": "saddle 1", "what": "Between the two ends of its descents, Y6–Cl10 forms.", "unstable_mode_per_cm": "49i", "that_mode_mostly_changes": ["Y6–Cl10"], "free_energy_at_25_C_kJ_per_mol": {"ωB97M-V": -100.5, "PBE0-D3(BJ)": -79.7, "r²SCAN-D4": -86.8, "LC-ωPBE-D3(BJ)": -89.4, "ωB97M-V in C-PCM": -143.2}, "energy_without_thermal_terms_by_ωB97M-V_kJ_per_mol": -170.2, "centre": "Y6", "centre's_charge": 1.37, "centre's_neighbours": [{"atoms": "Y6–O5", "group": "O(Si), which leaves", "length_ang": 2.172, "bond_order": 0.6, "charge": -1.01, "hydrogen_bonds_accepted": 0}, {"atoms": "Y6–O7", "group": "OH₂", "length_ang": 2.436, "bond_order": 0.28, "charge": -0.74, "hydrogen_bonds_accepted": 0, "angle_from_the_leaving_atom": 95}, {"atoms": "Y6–O8", "group": "OH", "length_ang": 2.149, "bond_order": 0.73, "charge": -0.94, "hydrogen_bonds_accepted": 0, "angle_from_the_leaving_atom": 107}, {"atoms": "Y6–O9", "group": "OH₂", "length_ang": 2.405, "bond_order": 0.32, "charge": -0.71, "hydrogen_bonds_accepted": 0, "angle_from_the_leaving_atom": 88}, {"atoms": "Y6–Cl10", "group": "Cl", "length_ang": 3.286, "bond_order": 0.22, "charge": -0.7, "hydrogen_bonds_accepted": 3, "angle_from_the_leaving_atom": 81}, {"atoms": "Y6–O11", "group": "OH₂", "length_ang": 2.419, "bond_order": 0.29, "charge": -0.7, "hydrogen_bonds_accepted": 0, "angle_from_the_leaving_atom": 161}, {"atoms": "Y6–O13", "group": "OH₂", "length_ang": 2.424, "bond_order": 0.29, "charge": -0.71, "hydrogen_bonds_accepted": 0, "angle_from_the_leaving_atom": 86}]}, {"point": "intermediate 1", "what": "an intermediate with the bond whole, and a new group other than water on the metal", "molecules": "SiYH₁₀O₈Cl + 2 H₂O", "free_energy_at_25_C_kJ_per_mol": {"ωB97M-V": -111.7, "PBE0-D3(BJ)": -96.6, "r²SCAN-D4": -101.4, "LC-ωPBE-D3(BJ)": -104.4, "ωB97M-V in C-PCM": -154.5}, "energy_without_thermal_terms_by_ωB97M-V_kJ_per_mol": -179.9, "centre": "Y6", "centre's_charge": 1.33, "centre's_neighbours": [{"atoms": "Y6–O5", "group": "O(Si), which leaves", "length_ang": 2.206, "bond_order": 0.55, "charge": -1.0, "hydrogen_bonds_accepted": 1}, {"atoms": "Y6–O7", "group": "OH₂", "length_ang": 2.441, "bond_order": 0.28, "charge": -0.73, "hydrogen_bonds_accepted": 0, "angle_from_the_leaving_atom": 92}, {"atoms": "Y6–O8", "group": "OH", "length_ang": 2.174, "bond_order": 0.64, "charge": -0.89, "hydrogen_bonds_accepted": 1, "angle_from_the_leaving_atom": 89}, {"atoms": "Y6–O9", "group": "OH₂", "length_ang": 2.393, "bond_order": 0.3, "charge": -0.72, "hydrogen_bonds_accepted": 0, "angle_from_the_leaving_atom": 86}, {"atoms": "Y6–Cl10", "group": "Cl", "length_ang": 2.643, "bond_order": 0.68, "charge": -0.59, "hydrogen_bonds_accepted": 0, "angle_from_the_leaving_atom": 100}, {"atoms": "Y6–O13", "group": "OH₂", "length_ang": 2.414, "bond_order": 0.3, "charge": -0.7, "hydrogen_bonds_accepted": 0, "angle_from_the_leaving_atom": 166}]}, {"point": "saddle 2", "what": "Between the two ends of its descents, Y6–O5 breaks.", "unstable_mode_per_cm": "97i", "that_mode_mostly_changes": ["O5–Y6"], "free_energy_at_25_C_kJ_per_mol": {"ωB97M-V": -73.1, "PBE0-D3(BJ)": -60.0, "r²SCAN-D4": -68.7, "LC-ωPBE-D3(BJ)": -68.5, "ωB97M-V in C-PCM": -117.8}, "energy_without_thermal_terms_by_ωB97M-V_kJ_per_mol": -144.2, "centre": "Y6", "centre's_charge": 1.36, "centre's_neighbours": [{"atoms": "Y6–O5", "group": "O(Si), which leaves", "length_ang": 3.104, "bond_order": 0.1, "charge": -1.05, "hydrogen_bonds_accepted": 2}, {"atoms": "Y6–O7", "group": "OH₂", "length_ang": 2.38, "bond_order": 0.34, "charge": -0.68, "hydrogen_bonds_accepted": 0, "angle_from_the_leaving_atom": 144}, {"atoms": "Y6–O8", "group": "OH", "length_ang": 2.17, "bond_order": 0.64, "charge": -0.89, "hydrogen_bonds_accepted": 1, "angle_from_the_leaving_atom": 78}, {"atoms": "Y6–O9", "group": "OH₂", "length_ang": 2.382, "bond_order": 0.32, "charge": -0.73, "hydrogen_bonds_accepted": 0, "angle_from_the_leaving_atom": 79}, {"atoms": "Y6–Cl10", "group": "Cl", "length_ang": 2.641, "bond_order": 0.7, "charge": -0.57, "hydrogen_bonds_accepted": 0, "angle_from_the_leaving_atom": 138}, {"atoms": "Y6–O11", "group": "OH₂", "length_ang": 2.401, "bond_order": 0.3, "charge": -0.72, "hydrogen_bonds_accepted": 0, "angle_from_the_leaving_atom": 71}, {"atoms": "Y6–O13", "group": "OH₂", "length_ang": 2.367, "bond_order": 0.33, "charge": -0.75, "hydrogen_bonds_accepted": 0, "angle_from_the_leaving_atom": 52}]}, {"point": "the products' complex", "molecules": "YH₈O₅Cl + SiH₄O₄ + H₂O", "free_energy_at_25_C_kJ_per_mol": {"ωB97M-V": -93.3, "PBE0-D3(BJ)": -79.9, "r²SCAN-D4": -84.8, "LC-ωPBE-D3(BJ)": -87.5, "ωB97M-V in C-PCM": -138.1}, "energy_without_thermal_terms_by_ωB97M-V_kJ_per_mol": -151.8, "centre": "Y6", "centre's_charge": 1.32, "centre's_neighbours": [{"atoms": "Y6–O5", "group": "OH(Si), which leaves", "length_ang": 4.077, "bond_order": 0, "charge": -0.97, "hydrogen_bonds_accepted": 0}, {"atoms": "Y6–O7", "group": "OH₂", "length_ang": 2.44, "bond_order": 0.28, "charge": -0.7, "hydrogen_bonds_accepted": 0}, {"atoms": "Y6–O8", "group": "OH", "length_ang": 2.187, "bond_order": 0.62, "charge": -0.88, "hydrogen_bonds_accepted": 1}, {"atoms": "Y6–O9", "group": "OH₂", "length_ang": 2.42, "bond_order": 0.3, "charge": -0.72, "hydrogen_bonds_accepted": 0}, {"atoms": "Y6–Cl10", "group": "Cl", "length_ang": 2.65, "bond_order": 0.67, "charge": -0.59, "hydrogen_bonds_accepted": 0}, {"atoms": "Y6–O11", "group": "OH₂", "length_ang": 2.371, "bond_order": 0.32, "charge": -0.72, "hydrogen_bonds_accepted": 0}, {"atoms": "Y6–O13", "group": "OH", "length_ang": 2.191, "bond_order": 0.61, "charge": -0.88, "hydrogen_bonds_accepted": 1}]}], "barrier": {"at_25_C_kJ_per_mol": {"ωB97M-V": 39.2, "PBE0-D3(BJ)": 36.6, "r²SCAN-D4": 32.7, "LC-ωPBE-D3(BJ)": 35.9, "ωB97M-V in C-PCM": 36.7}, "range_over_the_methods_kJ_per_mol": 6.5, "that_range_as_percent_of_ωB97M-V's_barrier": 17, "by_ωB97M-V_it_runs": "from the reactants' complex to saddle 2", "its_parts_by_ωB97M-V_kJ_per_mol": {"energy_in_a_vacuum": -1.3, "the_continuum": 36.4, "zero_point_energy": -1.3, "thermal_enthalpy": -4.6, "minus_T_times_entropy": 9.9}, "the_same_rise_by_the_structures'_B3LYP-D4_kJ_per_mol": 40.6}, "rates": [{"celsius": 25, "barrier_by_ωB97M-V_kJ_per_mol": 39.2, "log10_of_the_rate_per_second_with_1_mol_per_L_of_etchant_with_its_parts_together": {"ωB97M-V": 5.9, "PBE0-D3(BJ)": 6.4, "r²SCAN-D4": 7.1, "LC-ωPBE-D3(BJ)": 6.5, "ωB97M-V in C-PCM": 6.4}}, {"celsius": 80, "barrier_by_ωB97M-V_kJ_per_mol": 41.0, "log10_of_the_rate_per_second_with_1_mol_per_L_of_etchant_with_its_parts_together": {"ωB97M-V": 6.8, "PBE0-D3(BJ)": 7.2, "r²SCAN-D4": 7.8, "LC-ωPBE-D3(BJ)": 7.4, "ωB97M-V in C-PCM": 7.2}}], "net_reaction": {"about": "That bond's reaction with the neutral reagent, between separate molecules in the continuum with no explicit water, each at 1 mol/L but for water, which is pure. Against eight measured equilibria, ωB97M-V's net reactions are 28 kJ/mol (109%) too favourable for the four in which HF replaces a borate's OH, and 6 (47%) off on average for the rest.", "smiles": "Cl + O[Si](O)(O)[O][Y]([OH])([OH])<-[OH2] >> O[Si](O)(O)O + [OH][Y]([OH])(<-[OH2])[Cl]", "free_energy_at_25_C_kJ_per_mol": {"ωB97M-V": -60.7, "PBE0-D3(BJ)": -61.1, "r²SCAN-D4": -59.0, "LC-ωPBE-D3(BJ)": -57.7, "CCSD(T)": -60.0, "ωB97M-V in C-PCM": -66.2}, "energy_without_thermal_terms_by_ωB97M-V_kJ_per_mol": -45.0}, "other_saddles_or_held_points": {"about": "These are the structures' own B3LYP-D4 energies, with no thermal terms, above the reactants' complex. None is on the paths above.", "list": [{"between": ["intermediate 1", "an intermediate with the bond whole, and a new group other than water on the metal"], "is_a_saddle": true, "energy_kJ_per_mol": 43.9, "changing_bonds_ang": ["O–H 1.04", "O–H 1.19", "O–H 1.24", "O–H 1.52"]}, {"between": ["the products' complex", "an intermediate with the bond whole, and a new group other than water on the metal"], "is_a_saddle": true, "energy_kJ_per_mol": 47.9, "changing_bonds_ang": ["O–Y 2.90"]}, {"between": ["the reactants' complex", "an intermediate with the bond whole, and a new group other than water on the metal"], "is_a_saddle": true, "energy_kJ_per_mol": 100.9, "changing_bonds_ang": ["Y–Cl 3.54"]}]}, "starts_in_the_search": 10889, "series": ["M(OH)₂(H₂O)–OSi(OH)₃, in which what changes is the element M", "Y(OH)₂(H₂O)–OSi(OH)₃ with each etchant"], "structures_ang": {"the separate cluster": ["O -0.874 2.195 -2.279", "Si -0.771 1.731 -0.690", "O -1.971 2.596 0.047", "O 0.621 2.290 -0.016", "O -0.886 0.142 -0.515", "Y 0.394 -1.366 0.345", "O 1.847 0.118 0.954", "O 1.223 -2.651 -1.124", "O -0.563 -2.593 2.127", "H -0.353 1.686 -2.916", "H -2.862 2.522 -0.324", "H 1.253 -2.605 -2.089", "H 2.797 0.045 0.791", "H 1.184 1.559 0.376", "H -0.768 -2.172 2.978", "H -0.272 -3.496 2.335"], "the reactants' complex": ["O -0.513 -3.030 0.989", "Si 0.629 -2.417 -0.020", "O 1.977 -1.958 0.859", "O 1.024 -3.762 -0.899", "O 0.182 -1.158 -0.875", "Y -0.599 0.861 -1.078", "O -0.369 1.162 1.330", "O 1.589 1.781 -0.932", "O -2.722 -0.026 -0.436", "Cl -2.327 -0.992 2.497", "O -0.852 1.090 -3.151", "O 2.332 0.666 1.397", "O -1.509 3.069 -0.705", "H -1.076 -2.388 1.483", "H 2.362 -2.612 1.461", "H 1.744 -3.675 -1.540", "H -0.908 0.505 1.830", "H 2.192 1.634 -1.678", "H -2.731 -0.366 0.496", "H -3.502 0.545 -0.518", "H 0.570 1.004 1.581", "H 2.048 1.434 -0.123", "H -0.960 1.292 -4.085", "H 2.315 -0.316 1.268", "H 3.054 0.859 2.013", "H -2.123 3.470 -1.339", "H -1.827 3.326 0.175"], "saddle 1": ["O 2.057 1.739 -1.689", "Si 1.458 2.025 -0.184", "O 1.498 3.675 -0.100", "O 2.507 1.432 0.973", "O 0.047 1.352 0.084", "Y -1.265 -0.366 -0.128", "O 0.533 -2.008 -0.064", "O -3.183 0.229 0.638", "O -0.852 -0.849 2.191", "Cl 0.506 -0.703 -2.876", "O -2.279 -2.385 -0.992", "O 1.858 -0.963 2.083", "O -2.108 0.716 -2.128", "H 1.648 0.966 -2.145", "H 1.318 4.081 0.760", "H 3.431 1.724 0.948", "H 1.190 -1.770 0.633", "H -3.569 -0.045 1.479", "H -1.249 -0.230 2.823", "H 0.119 -0.860 2.379", "H 0.978 -1.885 -0.926", "H -1.754 -3.024 -1.501", "H -3.138 -2.333 -1.440", "H 2.525 -1.315 2.690", "H 2.197 -0.093 1.755", "H -2.991 0.457 -2.437", "H -1.480 0.433 -2.825"], "intermediate 1": ["O 1.522 -1.191 -2.508", "Si 0.643 -1.977 -1.360", "O -0.030 -3.316 -2.062", "O 1.618 -2.655 -0.219", "O -0.423 -0.961 -0.704", "Y -0.606 1.237 -0.684", "O -1.802 1.217 1.444", "O 0.718 1.330 -2.406", "O 1.212 1.211 0.871", "Cl -2.946 1.528 -1.879", "O -1.259 -1.412 1.798", "O 1.429 -1.177 2.119", "O -0.334 3.611 -0.346", "H 1.314 -0.207 -2.553", "H -0.479 -3.184 -2.910", "H 1.677 -2.172 0.636", "H -1.767 0.278 1.758", "H 1.363 2.020 -2.610", "H 1.354 0.380 1.395", "H 1.296 1.946 1.498", "H -0.408 4.212 -1.106", "H -1.031 -1.393 0.825", "H -1.873 -2.150 1.927", "H 0.473 -1.367 2.274", "H 1.886 -1.326 2.961", "H -0.807 4.047 0.381", "H -2.738 1.470 1.459"], "saddle 2": ["O 0.491 3.843 -1.123", "Si 0.234 2.420 -0.323", "O 1.620 2.029 0.541", "O -0.977 2.800 0.714", "O -0.055 1.139 -1.221", "Y -0.929 -1.242 0.568", "O -0.296 -2.609 2.410", "O -1.627 0.459 1.721", "O 0.378 -2.364 -1.077", "Cl -2.918 -2.976 0.673", "O 1.299 -0.578 1.165", "O 1.752 -0.432 -2.230", "O -2.071 -0.339 -1.299", "H 1.201 3.858 -1.782", "H 1.930 2.654 1.214", "H -1.313 1.965 1.172", "H -0.697 -3.465 2.624", "H -1.495 0.464 2.679", "H 0.942 -1.721 -1.607", "H -0.092 -2.913 -1.723", "H 0.603 -2.616 2.776", "H 1.532 0.371 0.987", "H 2.012 -1.106 0.773", "H 1.085 0.247 -1.883", "H 1.700 -0.381 -3.196", "H -1.379 0.409 -1.419", "H -2.930 0.080 -1.136"], "the products' complex": ["O -3.516 2.234 -2.276", "Si -2.410 1.420 -1.377", "O -0.873 2.002 -1.661", "O -2.846 1.692 0.161", "O -2.355 -0.141 -1.810", "Y 0.155 -0.831 1.328", "O 1.724 0.287 2.824", "O -1.208 0.774 1.917", "O 2.202 -2.020 0.823", "Cl -0.321 -2.660 3.185", "O 1.084 0.543 -0.366", "O 2.972 -1.019 -1.618", "O -1.171 -1.716 -0.174", "H -3.456 2.180 -3.241", "H -0.714 2.939 -1.466", "H -2.208 1.347 0.887", "H 1.386 0.777 3.590", "H -0.949 1.470 2.537", "H 2.578 -1.798 -0.062", "H 2.227 -2.987 0.897", "H 2.508 -0.189 3.142", "H 0.453 1.072 -0.909", "H 1.724 0.110 -0.974", "H 2.750 -1.510 -2.426", "H 3.871 -0.682 -1.759", "H -1.718 -2.495 -0.002", "H -1.889 -0.799 -1.169"]}, "run_times": ["search by a learned potential (OrbMol-v2) plus a model of solvation (27 atoms): 748 s on 32 vCPUs (AMD EPYC).", "convergence of saddles, with the descents to their ends, by B3LYP-D4 in C-PCM water, in PySCF, 7 runs (27 atoms): 352 to 1,964 s each on 16 vCPUs (AMD EPYC, Intel Xeon).", "relaxation of the lowest candidates by B3LYP-D4 in C-PCM water, in PySCF, 4 runs (27 atoms): 102 to 776 s each on 16 vCPUs (AMD EPYC).", "search by a learned potential (OrbMol-v2) plus a model of solvation, 6 runs (11 to 27 atoms): 124 to 1,463 s each on 16 vCPUs (AMD EPYC, Intel Xeon).", "vibrations by B3LYP-D4 in C-PCM water, in PySCF, 6 runs (27 atoms): 551 to 751 s each on 32 vCPUs (AMD EPYC, Intel Xeon).", "def2-TZVPD single points in PySCF, in four functionals in SMD water, and in ωB97M-V also in C-PCM and a vacuum, 8 runs (27 atoms): 642 to 775 s each on 8 vCPUs (AMD EPYC, Intel Xeon).", "relaxation of the lowest candidates by B3LYP-D4 in C-PCM water, in PySCF (16 atoms): 356 s on 8 vCPUs (AMD EPYC).", "vibrations by B3LYP-D4 in C-PCM water, in PySCF (16 atoms): 320 s on 16 vCPUs (AMD EPYC).", "relaxation of the lowest candidates by B3LYP-D4 in C-PCM water, in PySCF, 4 runs (2 to 11 atoms): 16 to 324 s each on 4 vCPUs (AMD EPYC).", "vibrations by B3LYP-D4 in C-PCM water, in PySCF, 4 runs (2 to 11 atoms): 7 to 170 s each on 4 vCPUs (AMD EPYC).", "search by a learned potential (OrbMol-v2) plus a model of solvation, 3 runs (2 to 9 atoms): 9 to 242 s each on 4 vCPUs (AMD EPYC).", "def2-TZVPD single points in PySCF, in four functionals in SMD water, and in ωB97M-V also in C-PCM and a vacuum, 5 runs (2 to 16 atoms): 9 to 508 s each on 4 vCPUs (AMD EPYC, Intel Xeon)."]}